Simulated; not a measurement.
{"fragment": "CC(O)CHC(CF2)O", "formula": "C5HO2F2", "face": "Cu(111)", "about": "Part of a network of reactions for the thermal atomic layer deposition of Cu on itself. The slab was cut from the crystal at rev-vdW-DF2's lattice (a = 3.608 Å), and is 6.2 Å thick, with its lowest 50% of atoms held. In rev-vdW-DF2's tests of this slab with Cl, CO and an adatom, a finer k-mesh than the energies' moved an energy of adsorption by up to 0.02 eV (1.4%), a wider cell (where the site was the same) by 0.03 eV (2.2%), and more held layers by 0.04 eV (3.0%), where the percentages are of those energies' mean size.", "method": "Plane-wave PAW DFT. rev-vdW-DF2 made the structures and vibrations, from starts that learned potentials proposed, and r²SCAN+rVV10, optB88-vdW and RPBE are single points on those structures. optB88-vdW is close kin to rev-vdW-DF2, so their agreement shows little, and RPBE has no dispersion, so it binds large fragments too weakly. A star marks what is adsorbed. Each fragment is alone in its cell on a clean face, where a film that grows is crowded and rough. Energies are electronic, with no zero-point energy unless they say so. The slab is Cu64, with its lowest 32 atoms held, in a cell of 0.90 nm² by 22.5 Å, with a dipole correction. Its k-mesh is 2×2 shifted for structures and 4×4 shifted for energies, which are extrapolated from a Gaussian smearing of 0.2 eV. Each energy had a search for lower electronic states. rev-vdW-DF2's also tested for a magnet, and the other methods have spin only where it found one. Free molecules and solids were relaxed in rev-vdW-DF2 too, in cells and meshes of their own, and each method has one cutoff for them and the slab. Atoms count as bonded within 1.22 times the sum of their covalent radii plus 0.1 Å, and hollows of different stacking aren't told apart. Wavenumbers are with the slab held still, so by the reduced mass the stretch of a bond to one of its atoms is too low, by up to about half where that atom is much the lighter.", "search": "The learned potential PET-MAD relaxed 112 starts, which were made by docking it at random sites. It then tried 96 changes to the lowest. Another learned potential relaxed 144 more starts. DFT relaxed 5 of the proposed structures.", "known_errors": ["Against 9 binding energies of H, O and small molecules on Ru, Rh and Ir, derived from measurements, the mean absolute error was 0.33 eV (29% of the mean size) in rev-vdW-DF2, 0.49 (43%) in r²SCAN+rVV10, 0.33 (29%) in optB88-vdW and 0.29 (25%) in RPBE. In rev-vdW-DF2, all of them were too strong. RPBE's error is mostly that of NH₃ and two alkanes, which it binds too weakly or not at all. In rev-vdW-DF2, 7 differences between them of over 0.2 eV (0.61 on average) were 25% off, and 100% had the right sign. So rev-vdW-DF2 missed our pass mark (0.2 eV and 25%, with differences under 50% off and 85% right in sign). Trends between faces are barely tested. No measured case had a halogen, a precursor or a large ligand, or was on Mo or a compound.", "A random 75 early fragments were searched again, about three times as hard and from another seed. In rev-vdW-DF2 that found a state over 0.1 eV lower (3% of a mean formation energy) in 6 of them, by at most 0.8 eV. The larger ones among them had had about 50 to 65 starts on PET-MAD, where later ones have 112."], "first_starts_that_became_something_else_on_PET-MAD": {"CF2C(O)CHCCO*": 4, "cyclo[C(O)CCF2C(O)CH]*": 4, "cyclo[C(C)CHC(O)CF2O]*": 3, "cyclo[C(CF2)CHC(O)CO]*": 2, "others": 2}, "formation_energy_eV": {"reaction": "5 CH4(g) + 2 H2O(g) + 2 HF(g) → CC(O)CHC(CF2)O* + 12.5 H2(g)", "rev-vdW-DF2": 10.57, "r²SCAN+rVV10": 11.11, "optB88-vdW": 10.36, "RPBE": 12.97, "range": "2.61 eV, 23% of their mean size (0.75 eV without RPBE)", "signs": "agree"}, "in_rev-vdW-DF2": {"bonded": "C to 3 Cu; C to 1 Cu (×3); O to 1 Cu", "bonds_to_the_slab_Å": {"C1–Cu(s)": [1.9, 1.91, 1.97], "C4–Cu(s)": [2.18], "C6–Cu(s)": [2.37], "O7–Cu(s)": [1.97], "C8–Cu(s)": [2.04]}, "own_bonds_Å": {"C1–C2": 1.46, "C2–O3": 1.23, "C2–C4": 1.52, "C4–C6": 1.42, "C6–O7": 1.29, "C6–C8": 1.52, "C8–F9": 1.36, "C8–F10": 1.38}, "bader_charge_e": -1.32, "bader_charges_e": {"C1": -0.57, "C2": 1.0, "O3": -1.04, "C4": -0.15, "C6": 0.72, "O7": -1.09, "C8": 0.97, "F9": -0.62, "F10": -0.64}, "work_function_eV": {"clean": 5.02, "with_it": 6.11}, "d_band_centre_of_the_bonded_atoms_when_clean_eV": -2.44, "largest_move_of_a_slab_atom_Å": 0.21, "wavenumbers_cm-1": "48 53 88 137 164 171 195 239 273 291 327 437 456 461 510 547 570 653 686 781 840 880 1020 1023 1111 1134 1299 1356 1589 3068", "poses_and_their_eV_above_it_on_the_structures_mesh": [["C to 3 Cu; C to 1 Cu (×3); O to 1 Cu", 0.0], ["C to 3 Cu; C to 1 Cu (×2); O to 1 Cu", 0.06], ["C to 3 Cu; C to 1 Cu (×3); O to 1 Cu (×2)", 0.41]], "structure_Å": "C1 0.00 0.00 1.17; C2 -0.07 0.71 2.44; O3 -0.14 0.17 3.54; C4 -0.11 2.22 2.29; H5 -0.95 2.73 2.78; C6 1.10 2.94 2.14; O7 2.25 2.38 1.93; C8 1.09 4.46 2.11; F9 2.15 4.98 2.78; F10 -0.05 4.99 2.67; Cu(s) -0.03 -1.71 0.20; Cu(s) -1.44 0.44 -0.01; Cu(s) 1.40 0.43 -0.04; Cu(s) -0.12 2.59 0.14; Cu(s) 2.66 2.65 0.02; Cu(s) 1.23 4.88 0.11"}, "run_times": ["a search for a fragment's poses with the learned potential PET-MAD (74 atoms): 584 s on 16 vCPUs (Intel Xeon).", "relaxations with a learned potential, and not DFT (74 atoms): 21 s on one shared H100.", "rev-vdW-DF2 relaxation of a slab, 6 runs (64 to 74 atoms): 33 to 286 s each on 16 vCPUs (AMD EPYC, Intel Xeon).", "rev-vdW-DF2 single point on a slab, with a search for lower electronic states, 4 runs (64 to 74 atoms): 61 to 339 s each on 16 vCPUs (AMD EPYC, Intel Xeon).", "r²SCAN+rVV10 single point on a slab, with a search for lower electronic states, 2 runs (64 to 74 atoms): 156 to 198 s each on 16 vCPUs (AMD EPYC).", "optB88-vdW single point on a slab, with a search for lower electronic states, 2 runs (64 to 74 atoms): 51 to 200 s each on 16 vCPUs (AMD EPYC, Intel Xeon).", "RPBE single point on a slab, with a search for lower electronic states, 2 runs (64 to 74 atoms): 42 to 50 s each on 16 vCPUs (AMD EPYC).", "rev-vdW-DF2 force constants of an adsorbate by finite differences in the DFT code, 2 runs (74 atoms): 615 to 1,950 s each on 16 vCPUs (AMD EPYC)."]}